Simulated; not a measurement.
{"formula": "Au3NbSe4", "space_group": "P-43m", "property": "band gap", "method": {"name": "HSE06, without phonons or spin–orbit coupling, but for the values that name the coupling", "program": "dft", "known_error": "In our tests on 150 semiconductors to which it gave 1 to 4 eV, HSE06 missed the measured gap by 0.3 eV on average, and was up to about 1 eV too narrow in ionic ones."}, "notes": ["The change that spin–orbit coupling makes to the gap is from HSE06 made self-consistent with it."], "structure": {"cell": {"a": 6}, "sites": [["Au", "3c", 0, 0.5, 0.5], ["Nb", "1b", 0.5, 0.5, 0.5], ["Se", "4e", 0.2578, 0.2578, 0.2578]], "relaxed_in": "r²SCAN+rVV10", "starting_structure": "a calculated one, made by putting other elements into a structure from the Materials Project or the Crystallography Open Database and relaxing it with the learned potential PET-OMat"}, "values": {"band_gap_eV": 1.33, "gap_type": "indirect", "valence_top_at": "R", "conduction_bottom_at": "Γ", "least_direct_gap_eV": 1.82, "least_direct_gap_at": "Γ", "band_gap_with_spin_orbit_eV": 1.32, "least_direct_gap_with_spin_orbit_eV": 1.61}, "ground_state": {"method": "r²SCAN+rVV10", "program": "dft", "energy_above_hull_meV_per_atom": 106, "band_gap_eV": 0.69, "band_gap_with_spin_orbit_eV": 0.66, "magnetic_order": "none"}, "run_times": {"this_property": ["HSE06 single point with band energies, 2 runs (8 atoms): 13 s (3×3×3 k-mesh, bands at 1 k-point) and 23 s (5×5×5 k-mesh, bands at 4 k-points) on 16 vCPUs.", "HSE06+SOC single point with band energies (8 atoms, 3×3×3 k-mesh, bands at 1 k-point): 55 s on 16 vCPUs (AMD EPYC).", "Together these used 24 vCPU-minutes."]}}